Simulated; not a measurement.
{"property": "adsorption energy", "adsorbate": "O", "adsorbate_name": "oxygen atom", "adsorbate_formula": "O", "surface": "a free monolayer of WSe₂", "series": ["Adsorption of single atoms on a free monolayer of WSe₂, changing the element", "Adsorption of OHx on a free monolayer of WSe₂, changing the number of H", "Adsorption of O on layered materials, changing the material"], "definition": "The energy of the slab with one adsorbate, less those of the relaxed clean slab and the free adsorbate, so that a negative one means binding. It has no zero-point, thermal or spin–orbit term.", "method": "Plane-wave PAW DFT, with a dipole correction and Gaussian smearing of 0.01 eV, extrapolated to none. r²SCAN+rVV10 relaxed the slabs at a cutoff of 570 eV with a shifted 2×2 mesh. rev-vdW-DF2, RPBE-D3, HSE06-D3 and ωB97M-V are self-consistent single points on those structures, at 510 eV (570 for ωB97M-V). D3 is the dftd3 library's, with zero damping for RPBE and Becke–Johnson damping for HSE06. The free adsorbate is in a box, at Γ. The DFT code's cutoffs are the middle of a smooth edge, and its single points have its search for lower electronic states. The slab's runs have no spin, and that with the adsorbate was tested for a magnetic state.", "slab": "The sheet has the bulk crystal's lattice, and one atom is held so that it can't drift. Its cell has 32 Se and 16 W, and one adsorbate on one side, which is 0.66 per nm².", "search": "The learned potential PET-MAD with D3 proposed poses from 64 starts and 8 further moves. DFT took a few steps in 4 trials, starting with 0 or 2 unpaired electrons, and went on to relax 2. The search didn't look for reactions with the surface or for sites beneath it, which may lie lower. Starts were put in contact, so a barrier may lie between the gas and a structure here.", "known_errors": "Against 9 measured energies of hydrocarbons, N₂ and CO on graphite or graphene, r²SCAN+rVV10 passed our check. It missed them by 0.01 eV on average (3% of their mean), and changes between like cases by 0.02 eV (7%). The other methods' errors in the energies were 6% in rev-vdW-DF2 and 6% in RPBE-D3. None of those adsorbates was a radical or a reactive fragment, so this case counts as unchecked. In 76 adsorptions of molecules on silicon and, less often, its oxide and nitride, mostly weak ones, the mean differences from our values corrected to CCSD(T) were 8% (0.05 eV) for r²SCAN+rVV10, 10% for rev-vdW-DF2, 12% for ωB97M-V, 15% for RPBE-D3 and 17% for HSE06-D3. In 70 random cases, two searches that were at least as thorough as this one differed by over 0.05 eV in five (by up to 1.2 eV, or about 50%), and in a sixth only one of them found a minimum with the molecule whole. So a lower structure is missed in a few per cent or more. In 25 cases, 1.3 to 2 times the area moved the energy by 0.02 eV on average (1%), and 0.19 at most. In 27 cases on nine crystalline faces, a slab half as thick again moved it by 0.01 eV on average (1%) and 0.08 at most, but on rutile TiO₂(110) the thickness moved it by up to 0.3 eV (12%).", "adsorption_energy_eV": {"r²SCAN+rVV10": -3.16, "rev-vdW-DF2": -3.51, "RPBE-D3": -2.66, "HSE06-D3": -2.73, "ωB97M-V": -2.88}, "agreement": "The 5 functionals agree on the sign. They span 0.85 eV, or 27% of r²SCAN+rVV10's value.", "the_same_from_half_of_O2_eV": {"r²SCAN+rVV10": -0.33, "rev-vdW-DF2": -0.42, "RPBE-D3": 0.24, "HSE06-D3": -0.02, "ωB97M-V": -0.2}, "in_r²SCAN+rVV10": {"geometry": {"about": "A bond here is a distance within 0.4 Å of the sum of two covalent radii, or 0.3 Å with H.", "binding": "It is bonded to 3 W of the surface.", "bonds_to_the_surface": {"adsorbate O to surface W (which had bonds to 6 Se)": {"ang": [1.99, 1.99, 1.99], "bond_index_ICOBI": [0.56, 0.56, 0.56]}}, "height_of_its_lowest_O_over_the_outermost_Se_ang": -1.68, "largest_move_in_the_slab_but_for_H_ang": {"Se": 0.16}, "shortest_distance_to_its_periodic_images_ang": 13.2}, "parts_of_the_energy_eV": {"straining_the_slab": 0.83, "joining_the_two_in_those_shapes": -3.99}, "rVV10's_term_within_the_whole_eV": -0.15, "bader_charges_e": {"net_on_the_adsorbate's_atoms": -1.19, "at_its_closest_bonds_before_and_after": {"surface W (which had bonds to 6 Se)": [1.18, 1.47]}}, "shift_of_the_vacuum_level_on_adsorption_eV": 0.0, "moments_muB": {"free_adsorbate": 2.0, "clean_slab": 0.0, "slab_with_the_adsorbate": 0.0, "of_which_on_the_adsorbate_by_hirshfeld": 0.0}, "vibrations": {"about": "Harmonic and unscaled. The slab is fixed. Modes against the surface are rough, and those under 100 cm⁻¹ aren't listed.", "adsorbed_per_cm": [721, 720, 408], "change_of_zero_point_energy_on_adsorption_eV": 0.11}, "other_relaxed_structures": [{"binding": "It is bonded to 1 Se of the surface.", "closest_bonds": ["adsorbate O to surface Se (which had bonds to 3 W), 1.65 Å"], "energy_from_the_same_zero_eV": -2.38}], "structure": {"about": "In Å, from the slab's nearest atom, with z along the outward normal.", "cell_ang": [[13.2, 0.0, 0.0], [-6.6, 11.431, 0.0], [0.0, 0.0, 20.0]], "adsorbate": ["O 0.00 -1.99 0.00"], "nearest_atoms_of_the_slab": ["W 0.00 0.00 0.00", "W 1.72 -2.98 0.00", "W -1.72 -2.98 0.00", "Se -1.76 -0.97 -1.70", "Se 1.76 -0.97 1.71", "Se 0.00 -4.01 1.71", "Se 0.00 -4.01 -1.71", "Se 1.76 -0.97 -1.71", "Se -1.76 -0.97 1.71", "W 0.00 -5.86 0.00", "W -3.36 -0.05 0.00", "W 3.35 -0.05 0.00"]}}, "orbital_levels_from_the_vacuum_eV": {"about": "A thin slab's edges differ from a thick crystal's, and may be those of either face. An empty level within 1.2 eV of the vacuum is left out.", "r²SCAN+rVV10": {"clean_slab_over_the_whole_zone": {"highest_filled": -5.35, "lowest_empty": -3.65}, "free_adsorbate": {"highest_filled": -7.89, "lowest_empty": -5.43}, "clean_slab_on_the_mesh": {"highest_filled": -5.4, "lowest_empty": -3.58}, "with_the_adsorbate_on_the_mesh": {"highest_filled": -5.5, "lowest_empty": -3.69, "shares_of_those_on_the_adsorbate": [0.01, 0.02]}}, "HSE06": {"clean_slab_over_the_whole_zone": {"highest_filled": -5.48, "lowest_empty": -3.44}, "free_adsorbate": {"highest_filled": -9.06, "lowest_empty": -4.72}, "clean_slab_on_the_mesh": {"highest_filled": -5.54, "lowest_empty": -3.36}, "with_the_adsorbate_on_the_mesh": {"highest_filled": -5.66, "lowest_empty": -3.44, "shares_of_those_on_the_adsorbate": [0.01, 0.02]}}}, "runs_below": "They are those on the slab with its adsorbate, and any that ran out of memory. The references' had like inputs, and are left out with their warnings. The first steps were stopped after six on purpose, which the DFT code can call a failure.", "run_times": ["search for poses with the learned potential PET-MAD-S 1.6.0 and D3 (49 atoms): 225 s on 16 vCPUs (AMD EPYC).", "r²SCAN+rVV10 first steps from several poses in the DFT code (49 atoms): 608 s on 8 vCPUs (AMD EPYC).", "r²SCAN+rVV10 forces at displaced structures, for vibrations, in the DFT code (49 atoms): 398 s on 8 vCPUs (AMD EPYC).", "r²SCAN+rVV10 single point, 2 runs (49 atoms): 924 to 1,142 s each on 8 vCPUs (AMD EPYC).", "rev-vdW-DF2 and RPBE single points (49 atoms): 68 s on 8 vCPUs (AMD EPYC).", "HSE06 single point (49 atoms): 29 s on one H200.", "ωB97M-V single point (49 atoms): 46 s on one H200."]}